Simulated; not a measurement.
{"formula": "EuMoO4Cl", "space_group": "P-1", "property": "orbital make-up of the electronic states", "method": {"name": "r²SCAN, with Löwdin's projections of the states", "program": "our DFT code", "known_error": "In our tests on 61 crystals, our DFT code and VASP agreed within 0.05 eV on a centre and 1 point on a share nine times in ten, but another choice of orbitals often changes a share by 10 to 60% of itself, and typically moves a centre by 0.1 eV, or by 0.3 for an early metal's d and 0.7 for a metal's p."}, "notes": ["Our DFT code projects the states on free atoms' orbitals, made orthogonal by Löwdin's method, and our own script averages over energy, so counts and shares are approximate.", "A shell's centre is the mean energy of the middle 80% of its filled states, over all its element's atoms, and its marks are the means around their 10% and 90% points. Its count includes its share of the bonds, so a formally empty shell has one too.", "What a shell has below the lowest energy that is counted, as in the 2s bands of N, O and F, is left out, so its count can be short.", "Energies are from the valence-band top, and states are counted down to −12 eV. A shell may have gaps between its marks, so its centre is a mean and needn't be a level. Weight in a distant band can pull a mark far out, and the centre too.", "The shares of the highest filled and the lowest empty state are means over any states that are degenerate with them. Those within 0.3 eV can differ, since a flatter band nearby can outweigh that state.", "The rest of the states lies in shells that aren't named, such as most elements' outer s, or in no orbital, as between the atoms. Most metals' empty p shells aren't projected on, so their neighbours' counts and shares take in part of that weight.", "The d shell of Eu is wide enough to take in part of the neighbours' states, so its weight in the filled states can be too high.", "These states are calculated without spin–orbit coupling, which would split Eu 4f.", "The remaining notes are on the crystal's structure and ground state.", "r²SCAN puts Eu's filled 4f levels too high, which narrows the gap of a compound of divalent Eu or closes it, and its volume can be 5% too small. It also binds trivalent Eu too weakly, by about 0.6 eV for each Eu atom beyond its usual error, in our test against measurement.", "Beside the open 4f shell of trivalent Ce, Eu or Yb, the gap in r²SCAN usually opens at the 4f levels, and was 4 to 8 times too narrow in our tests on five oxides.", "r²SCAN can choose the wrong magnetic order, or give one to a crystal that really has none."], "caution": "The crystal's structure or ground state is in some doubt; see the notes after the results.", "structure": {"cell": {"a": 6.309, "b": 6.467, "c": 6.926, "alpha": 75.81, "beta": 76.96, "gamma": 70.75}, "sites": [["Eu", "2i", 0.2285, 0.2211, 0.3782], ["Mo", "2i", 0.3692, 0.3586, 0.7641], ["O", "2i", 0.1134, 0.4937, 0.662], ["O", "2i", 0.3137, 0.2834, 0.0263], ["O", "2i", 0.4516, 0.4695, 0.3013], ["O", "2i", 0.4856, 0.1186, 0.6466], ["Cl", "2i", 0.0004, 0.9763, 0.2673]], "relaxed_in": "r²SCAN", "starting_structure": "a calculated one from the Materials Project"}, "values": {"filled_shells": {"Eu 5d": {"electrons_per_atom": 1.1, "centre_eV": -2.86, "lower_mark_eV": -4.7, "upper_mark_eV": -1.1}, "Eu 4f": {"electrons_per_atom": 6.2, "centre_eV": -1.01, "lower_mark_eV": -1.8, "upper_mark_eV": -0.4}, "Mo 4d": {"electrons_per_atom": 3.4, "centre_eV": -4.26, "lower_mark_eV": -4.9, "upper_mark_eV": -3.2}, "O 2p": {"electrons_per_atom": 4.7, "centre_eV": -2.57, "lower_mark_eV": -4.6, "upper_mark_eV": -0.9}, "Cl 3p": {"electrons_per_atom": 5.4, "centre_eV": -0.99, "lower_mark_eV": -2.2, "upper_mark_eV": -0.3}}, "shares_within_0.3_eV_of_the_valence_band_top_percent": {"Cl 3p": 60, "Eu 4f": 27, "O 2p": 11, "Eu 5d": 1, "the rest": 1}, "shares_within_0.3_eV_of_the_conduction_band_bottom_percent": {"Eu 4f": 82, "Cl 3p": 11, "O 2p": 5, "Mo 4d": 1, "Eu 5d": 1, "the rest": 1}, "shares_of_the_highest_filled_state_percent": {"Cl 3p": 56, "Eu 4f": 37, "O 2p": 5, "Eu 5d": 1, "the rest": 1}, "shares_of_the_lowest_empty_state_percent": {"Eu 4f": 89, "O 2p": 4, "Cl 3p": 4, "Mo 4d": 2, "Eu 5d": 1, "the rest": 1}, "other_spins_edge_below_the_valence_band_top_eV": 0.14, "other_spins_edge_above_the_conduction_band_bottom_eV": 3.07, "top_and_bottom_have_opposite_spins": false}, "ground_state": {"method": "r²SCAN", "program": "our DFT code", "energy_above_hull_meV_per_atom": 0, "magnetic_order": "ferromagnetic", "kind_of_order_is_decided_in_this_method": false}, "notes_on_the_results": {"notes": ["The remaining notes are on the crystal's structure and ground state.", "The crystal's relaxation began in space group C2/m with 14 atoms in the primitive cell, and didn't keep that symmetry.", "Its Eu has a moment of about 6 μB, which marks it as trivalent, or nearly so. The real trivalent ion has no moment in its ground state, since its orbital moment, which is left out here, cancels its spin. r²SCAN also puts its one empty majority-spin 4f level at or just above the Fermi level, which closes any real gap or makes it far too narrow.", "The magnetic order is undecided, since the lowest states are too close to rank with confidence.", "The gap depends on the order: in r²SCAN and on the same k-points, another state, with opposed spins and no net moment, has a gap that is 0.07 eV wider."]}, "run_times": {"this_property": ["Our DFT code, r²SCAN single point with density of states (28 atoms, 60 k-points, 378-point k-mesh for the density of states, spin-polarised): 8.3 min on 16 vCPUs (Intel Xeon)."]}}